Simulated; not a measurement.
{"formula": "Sc3IrGa5", "space_group": "P-62m", "property": "surface energy and work function", "of": {"face": "(1 0 -1 1)", "terminations": ["half a plane of Ga, with Sc at 0.28 Å beneath it as cut", "half a plane of Ga, with Sc at 0.28 Å beneath it as cut"]}, "method": {"name": "r²SCAN on a slab", "program": "dft", "known_error": "In our r²SCAN tests, work functions were 0.2 eV too low on average and up to 0.7 (37 faces of 16 crystals), and five elements' mean surface energies within 21% of measurement; compounds' are untested."}, "notes": ["The surface stress is rough: in our test on one face of a metal, it went from 0.8 to 1.9 N/m with the mesh and the thickness.", "The cut leaves half of one plane on each side, and a face that ends in a whole plane can have very different values.", "The cut breaks 32.0 Sc–Ga (2.86 to 3.16 Å), 8.5 Sc–Sc (3.45 Å), 6.4 Ga–Ga (2.57 to 2.79 Å) and 6.4 Ir–Ga (2.61 Å) bonds per nm², for the two new faces together.", "The slab's two sides end in the same planes, but their atoms may lie differently, so its energy and stress are their means, and any pair of numbers has one for each.", "The slab is bare and stoichiometric. A learned potential (PET-OMat) chose its cut and starting positions, from which r²SCAN relaxed it, with its middle held. A reconstruction may have been missed, and no other thickness was tried.", "The values leave out spin–orbit coupling."], "values": {"mean_surface_energy_J_per_m2": 1.69, "work_function_eV": [3.65, 3.65], "mean_tensile_surface_stress_averaged_over_directions_N_per_m": 0.6, "outer_atoms_move_out_from_slab_middle_A": [{"Ga": -0.24}, {"Ga": -0.23}]}, "structure": {"cell": {"a": 6.633, "c": 4.1}, "sites": [["Sc", "3f", 0.416, 0, 0], ["Ir", "1a", 0, 0, 0], ["Ga", "2d", "1/3", "2/3", 0.5], ["Ga", "3g", 0.7574, 0, 0.5]], "relaxed_in": "r²SCAN", "starting_structure": "a guess, made by putting other elements into another crystal's structure, and relaxing or resizing it with learned potentials", "slab": {"atoms": 72, "thickness_A": 13.3, "surface_cell": {"a": 7.8, "b": 12.2, "gamma": 79.8}}}, "ground_state": {"method": "r²SCAN", "program": "dft", "energy_above_hull_meV_per_atom": 0, "magnetic_order": "none"}, "notes_on_the_results": {"notes": ["Another cut of this face gives 1.69 J/m², as the mean of its two sides."]}, "run_times": {"this_property": ["The learned potential PET-OMat, first guess at the structure, which DFT may not use (9 atoms): 10 s on 4 vCPUs (AMD EPYC).", "The learned potential PET-OMat, screening and relaxations of candidate slabs, 4 runs (at most 112 atoms): from 35 s (1 face) to 2.8 min (11 faces) on 16 vCPUs, summing to 4.9 min.", "r²SCAN relaxation in a fixed cell, 4 runs (cell with vacuum): from 13 s (27 atoms, 36 k-points, 5 steps) to 1.7 min (36 atoms, 30 k-points, 5 steps) on 16 vCPUs, summing to 4.0 min.", "r²SCAN single point, 5 runs: from 22 s (27 atoms, 81 k-points, cell with vacuum) to 5.1 min (72 atoms, 35 k-points, cell with vacuum) on 16 vCPUs (Intel Xeon), summing to 12 min.", "r²SCAN single point, 3 runs (9 atoms): from 48 s (1,296 k-points) to 3.4 min (1,260 k-points) on 4 vCPUs (Intel Xeon), summing to 7.3 min.", "Together these used 6.1 vCPU-hours.", "These runs were for 4 cuts of its faces together."]}}